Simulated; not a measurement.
{"formula": "RbCdFeCl5", "space_group": "C2/c", "property": "relaxed structure and formation energy", "method": {"name": "r²SCAN+U+rVV10 (U = 2.5 eV on Fe)", "program": "dft", "known_error": "On oxides and halides with a U in our tests, it missed measured formation enthalpies by 0.03 eV per atom and volumes by 2% on average. Its competing phases and elements may have used any of our builds. Put on one zero, their energies agreed within 0.13 meV per atom in nine of ten, but about one magnetic run in fifty ended in another state."}, "notes": ["A learned potential took the relaxation's first steps, and DFT finished it. No distortion of lower symmetry was looked for, except any that an order of spins or orbitals brings, so the crystal may be unstable against one.", "The hull is built from a list of measured and predicted phases of these elements, in the same method. Most of those were relaxed by a learned potential and then loosely by DFT, which in a few left the potential's cell as it was.", "The energies of the metals with a U, and of O₂, F₂ and Cl₂, each have a shift that is fitted to measured formation enthalpies.", "A label such as Cl1 counts that element's sites, in the structure's order.", "The formation energy is relative to bcc Rb, hcp Cd, Fe's fitted energy and Cl₂'s fitted energy.", "Our list of phases has no other structure of this formula, so none was compared.", "Its gap is called direct or indirect in the zone of the magnetic cell, which is twice as large as the crystal's primitive cell and folds its bands.", "In our tests on five chlorides and bromides, the gap in r²SCAN with a U was up to 1.5 eV too narrow.", "r²SCAN+U+rVV10 can choose the wrong magnetic order, or give one to a crystal that really has none."], "caution": "Some of these results are doubtful; see the notes after them.", "structure": {"cell": {"a": 8.659, "b": 11.847, "c": 9.271, "beta": 111.03}, "sites": [["Rb", "4e", 0, 0.35, 0.25], ["Cd", "4a", 0, 0, 0], ["Fe", "4e", 0, 0.6851, 0.25], ["Cl", "4e", 0, 0.0798, 0.25], ["Cl", "8f", 0.1136, 0.204, 0.6076], ["Cl", "8f", 0.1828, 0.4252, 0.9462]], "relaxed_in": "r²SCAN+U+rVV10 (U = 2.5 eV on Fe)", "before_relaxation": {"source": "a calculated one from the Alexandria database", "space_group": "C2/c", "cell": {"a": 9, "b": 12.078, "c": 9.5, "beta": 112.56}, "sites": [["Rb", "4e", 0, 0.3461, 0.25], ["Cd", "4a", 0, 0, 0], ["Fe", "4e", 0, 0.6876, 0.25], ["Cl", "4e", 0, 0.0769, 0.25], ["Cl", "8f", 0.1088, 0.2041, 0.6141], ["Cl", "8f", 0.1827, 0.4244, 0.93]]}}, "values": {"formation_energy_eV_per_atom": -1.508, "energy_above_hull_meV_per_atom": 51, "band_gap_eV": 2.99, "gap_is_direct": false, "least_direct_gap_eV": 3.02, "density_g_per_cm3": 3.22, "volume_Å3_per_atom": 27.74, "magnetic_order": "antiferromagnetic", "kind_of_order_is_decided_in_this_method": true, "net_moment_μB_per_formula_unit": 0.0, "dimensions_of_bonding": 3, "is_polar": false, "nearest_neighbours_Å": {"Fe–Cl": 2.32, "Cd–Cl": 2.5, "Rb–Cl": 3.19}, "neighbours": {"Rb": "9 Cl at 3.19 to 3.80 Å", "Cd": "6 Cl (2 at 2.50, 2 at 2.66 and 2 at 2.76 Å) [CdCl₆ octahedron, uneven bonds, angles 83 to 97°]", "Fe": "4 Cl (2 at 2.32 and 2 at 2.34 Å) [FeCl₄ tetrahedron, angles 100 to 117°]", "Cl1": "2 Cd at 2.50 Å (136° apart) and 1 Rb at 3.20 Å", "Cl2": "1 Fe at 2.32 Å, 1 Cd at 2.66 Å (Fe–Cl–Cd 124°) and 2 Rb at 3.19 and 3.55 Å", "Cl3": "1 Fe at 2.34 Å, 1 Cd at 2.76 Å (Fe–Cl–Cd 132°) and 2 Rb at 3.29 and 3.80 Å"}, "shortest_distances_of_other_pairs_Å": {"Rb–Fe": 3.97}, "lowest_mixture_of_other_formulas": [{"formula": "RbFeCl3", "space_group": "C2/c", "share_of_atoms": 0.625, "formation_energy_eV_per_atom": -1.681, "structure_is_from": "the Materials Project"}, {"formula": "CdCl2", "space_group": "R-3m", "share_of_atoms": 0.375, "formation_energy_eV_per_atom": -1.354, "structure_is_from": "the Materials Project"}], "energy_above_that_mixture_meV_per_atom": 51}, "notes_on_the_results": {"notes": ["The lowest orders that were compared lie within 1 meV per magnetic atom of each other, so in this method the crystal would order only below about 10 K, if at all, unless other pairs of spins couple more strongly.", "Through its 6 Cl, Cd shares corners with 2 Cd (Cd–Cl–Cd 136°) and 4 Fe. Through its 4 Cl, Fe shares corners with 4 Cd. That count leaves out Rb.", "Occupations of the d shells' natural orbitals, out of 1 for each spin, with U = 2.5 eV on Fe: Fe, majority 1.00 × 3, 0.99 × 2 and minority 0.99, 0.11, 0.09, 0.06, 0.05.", "The electrons with a U may settle in several states, and this is the lowest that a search found in this cell."]}, "run_times": {"relaxation_and_ground_state": ["The learned potential PET-OMat, first guess at the structure, which DFT may not use (16 atoms): 10 s on 4 vCPUs (AMD EPYC).", "r²SCAN+U+rVV10 single point, 17 runs (spin-polarised): from 11 s (16 atoms, 3×3×3 k-mesh) to 70 s (32 atoms, 48 k-points) on 16 vCPUs (Intel Xeon), summing to 6.5 min.", "r²SCAN+U+rVV10 single point, 6 runs (16 atoms): from 9 s (18 k-points, light settings) to 25 s (18 k-points, spin-polarised, light settings) on 4 vCPUs (Intel Xeon), summing to 1.9 min.", "r²SCAN+U+rVV10 search for the lowest filling of the orbitals, 2 runs (spin-polarised, light settings): 58 s (32 atoms, 4 k-points) and 67 s (16 atoms, 9 k-points) on 4 vCPUs (Intel Xeon).", "r²SCAN+U+rVV10 relaxation (16 atoms, 3×3×3 k-mesh, spin-polarised, 6 steps): 26 s on 16 vCPUs (Intel Xeon).", "r²SCAN+U+rVV10 single point with band energies, 3 runs (32 atoms, 48 k-points, spin-polarised): from 63 s (bands at 33 k-points) to 2.6 min (bands at 56 k-points) on 16 vCPUs (Intel Xeon), summing to 5.0 min.", "Together these used 3.5 vCPU-hours."]}}